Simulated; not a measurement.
{"title": "H₂(g) + C₂H₅* → H* + C₂H₆(g), at a surface Ga atom on GaN(10-10)", "sort": "exchange with a surface group", "process": "epitaxy on GaN from the vapour, or its doping, pretreatment or contamination", "equation": "H₂(g) + C₂H₅* → H* + C₂H₆(g)", "surface": "GaN(10-10): the unreconstructed m-plane. It is clean but for the reacting site. The site is two bonded surface atoms (Ga and N), of which the first bears C₂H₅ and the second H. The step takes place at the first of those two atoms. In the equation, * marks a group on the surface.", "molecules": ["hydrogen"], "series": [{"series": "exchange with a surface group, as the reaction changes (crystal: GaN; face: (10-10); cover of the other sites: none; other atom's group: H; at a surface Ga atom)", "what_changes": "the reaction", "here": "H₂(g) + C₂H₅* → H* + C₂H₆(g)"}, {"series": "exchange with a surface group, as the crystal changes (reaction: H₂(g) + C₂H₅* → H* + C₂H₆(g); face: (10-10); cover of the other sites: none; other atom's group: H)", "what_changes": "the crystal", "here": "GaN, at a surface Ga atom"}, {"series": "exchange with a surface group, as the face changes (reaction: H₂(g) + C₂H₅* → H* + C₂H₆(g); crystal: GaN; cover of the other sites: none; other atom's group: H; at a surface Ga atom)", "what_changes": "the face", "here": "(10-10)"}], "method": {"slab": "The slab has 6 atomic layers, and was built at the bulk's r²SCAN+rVV10 lattice constants. Its lowest two layers are held, as is the underside's ending of H. The top's reconstruction and cover were chosen, and weren't tested against others. For this record DFT relaxed all but the 48 held atoms of the slab's 120 (Ga₄₈C₂H₂₂N₄₈), in a periodic cell of 12.71 by 10.35 Å at 90° (1.32 nm²) that is 25 Å high.", "dft": "Plane-wave PAW DFT in our DFT code, with a cutoff of 510 eV (around which the plane waves fade out), a 2×2 mesh of k-points shifted from Γ by 0.5 and 0.5 of a step, Gaussian smearing of 0.02 eV and a dipole correction. Each gas is one molecule in a box, at the same cutoff. Structures were converged on r²SCAN+rVV10's own forces, to 0.03 eV/Å unless a doubt says otherwise, by our optimiser, in which a learned potential only chooses the next point. Each energy is then a single point with a search for lower electronic states, magnetic ones included. The values in HSE06-D3(BJ), rev-vdW-DF2, RPBE and ωB97M-V are such single points on r²SCAN+rVV10's structures, and not those methods' own minima or saddles. RPBE has no dispersion term, so can put a state that dispersion binds, as it does a large adsorbed molecule, far too high.", "search": "Paths were searched with the potential PET-MAD (PET-MAD-S 1.6, learned from r²SCAN without spin), with D3(BJ) added. From 1 choice of reacting atoms it relaxed 112 poses with the bonds half made, tried to climb from 16 of them to saddles, and drove the bonds from 10 other starts, and found 26 paths, repeats included. 2 of the lowest paths were then tried in DFT. The record gives one that runs downhill from the gas if there is one, and otherwise the lowest, preferring those without side reactions. Each saddle has a negative curvature in DFT, and was followed down on both sides. A lower path, or another reaction altogether, may exist. Any barrier between the gas and the path's start wasn't searched for in DFT.", "zero_point_terms": "They are harmonic, from the vibrations of 14 atoms at and around the reacting bonds, with all the others held. Each is for r²SCAN+rVV10's own states, and needn't suit a method whose value is between others.", "warnings": "The optimiser's points go through the program's interface for dynamics, which can warn of a trajectory's energy whenever the search jumps to an unrelated structure. A real change of electronic state at a given structure shows against its single point, and is then listed as a doubt."}, "known_errors": ["This sort of step hasn't been checked against measurements. Where 17 of our saddles' energies from the gas were set against experiments, mostly for small molecules on silicon and metals, r²SCAN+rVV10 was off by 0.38 eV on average (70% of their mean size), and too low in 16. On the same structures the error was 0.30 eV (55%) in rev-vdW-DF2, 0.28 eV (51%) in RPBE.", "In 94 random steps of this kind, a second search with two to four times the tries found a path more than 0.1 eV lower, or one with no barrier, in 6, where barriers averaged 1.0 eV. Six slower ones hadn't ended, and neither search can find a mechanism that wasn't among its routes.", "On our structures, mostly of non-metals, VASP's single points repeated 133 of r²SCAN+rVV10's barriers to 0.008 eV on average (1% of their mean size), and 159 reaction energies to 0.012 eV (1%). A finer k-mesh moved such values by under 0.01 eV on average (under 1%), and by 0.17 eV at most.", "Energies are electronic ones, extrapolated to no smearing, with no zero-point, thermal or entropy terms and no spin–orbit coupling. They hold for this slab and coverage, and the slab's size wasn't varied for this case."], "reacting_bonds": {"site_and_mechanism": "the molecule's H atom bonds to the surface group's C atom, and the rest of the molecule stays on the surface", "bonds_to_form": ["H122–C114"], "bonds_to_break": ["H121–H122", "Ga2–C114"], "pairs_that_the_search_drew_together": ["H121–Ga2"]}, "outcome": "One saddle was found on the path.", "values": [{"quantity": "barrier", "definition": "The energy of the saddle less that of the adsorbed complex. The path itself starts 0.13 eV above the latter, and no barrier between those two was calculated.", "eV": {"r²SCAN+rVV10": 1.15, "HSE06-D3(BJ)": 1.2, "rev-vdW-DF2": 1.16, "RPBE": 1.17, "ωB97M-V": 1.44}, "agreement": "The slab's 4 methods with dispersion span 0.29 eV, or 25% of r²SCAN+rVV10's value.", "zero_point_term_to_add_eV": {"r²SCAN+rVV10": -0.01}}, {"quantity": "saddle's energy from the gas", "definition": "The energy of the saddle less that of the reactants apart. It's negative where the saddle lies below the gas's level.", "eV": {"r²SCAN+rVV10": 0.99, "HSE06-D3(BJ)": 1.01, "rev-vdW-DF2": 1.05, "RPBE": 1.22, "ωB97M-V": 1.26}, "agreement": "The slab's 4 methods with dispersion agree on the sign, and span 0.27 eV, or 27% of r²SCAN+rVV10's value. RPBE, without dispersion, has the same sign as r²SCAN+rVV10.", "zero_point_term_to_add_eV": {"r²SCAN+rVV10": 0.09}}, {"quantity": "reverse barrier", "definition": "The energy of the saddle less that of the path's end.", "eV": {"r²SCAN+rVV10": 1.01, "HSE06-D3(BJ)": 1.03, "rev-vdW-DF2": 0.98, "RPBE": 1.08, "ωB97M-V": 1.27}, "agreement": "The slab's 4 methods with dispersion span 0.29 eV, or 29% of r²SCAN+rVV10's value.", "zero_point_term_to_add_eV": {"r²SCAN+rVV10": -0.12}}, {"quantity": "largest rise", "definition": "Each method's own largest rise from one state to a later one, between the reactants and the products, among the states that it calculated. In r²SCAN+rVV10 it's from the adsorbed complex to the saddle.", "eV": {"r²SCAN+rVV10": 1.15, "HSE06-D3(BJ)": 1.2, "rev-vdW-DF2": 1.16, "RPBE": 1.22, "ωB97M-V": 1.44}, "agreement": "The slab's 4 methods with dispersion span 0.29 eV, or 25% of r²SCAN+rVV10's value.", "zero_point_term_to_add_eV": {"r²SCAN+rVV10": -0.01}}, {"quantity": "adsorption energy", "definition": "The energy of the adsorbed complex less that of the reactants apart. It's negative where the gas binds, before it reacts. Only places near the reacting sites were searched.", "eV": {"r²SCAN+rVV10": -0.16, "HSE06-D3(BJ)": -0.19, "rev-vdW-DF2": -0.11, "RPBE": 0.05, "ωB97M-V": -0.18}, "agreement": "The slab's 4 methods with dispersion agree on the sign, and span 0.08 eV, or 50% of r²SCAN+rVV10's value. RPBE, without dispersion, has the opposite sign to r²SCAN+rVV10.", "zero_point_term_to_add_eV": {"r²SCAN+rVV10": 0.1}}, {"quantity": "reaction energy", "definition": "The energy of the products apart less that of the reactants apart. It's negative where the step releases energy. The surface after was relaxed from this path's end, and may not be in its lowest form.", "eV": {"r²SCAN+rVV10": 0.46, "HSE06-D3(BJ)": 0.48, "rev-vdW-DF2": 0.43, "RPBE": 0.0, "ωB97M-V": 0.5}, "agreement": "The slab's 4 methods with dispersion agree on the sign, and span 0.07 eV, or 15% of r²SCAN+rVV10's value.", "zero_point_term_to_add_eV": {"r²SCAN+rVV10": 0.17}}, {"quantity": "reaction energy to the lowest product found", "definition": "The same equation's energy, to the lowest product of a separate search over sites and conformers, which a learned potential proposed and DFT relaxed. No path to that product was calculated. This case's series take this value. In it Ga2 is bonded to H121, N22, N23 and N6; H121 is bonded to Ga2.", "eV": {"r²SCAN+rVV10": -0.19, "HSE06-D3(BJ)": -0.18, "rev-vdW-DF2": -0.19, "RPBE": -0.62, "ωB97M-V": -0.18}, "agreement": "The slab's 4 methods with dispersion agree on the sign, and span 0.01 eV, or 5% of r²SCAN+rVV10's value. RPBE, without dispersion, has the same sign as r²SCAN+rVV10."}, {"quantity": "reaction energy before anything leaves", "definition": "The energy of the path's end less that of the reactants apart.", "eV": {"r²SCAN+rVV10": -0.02, "HSE06-D3(BJ)": -0.02, "rev-vdW-DF2": 0.07, "RPBE": 0.15, "ωB97M-V": -0.01}, "agreement": "The slab's 4 methods with dispersion lie on both sides of zero, and span 0.09 eV.", "zero_point_term_to_add_eV": {"r²SCAN+rVV10": 0.21}}, {"quantity": "desorption energy of what leaves", "definition": "The energy of the products apart less that of the path's end. It includes the surface's relaxation afterwards, and no barrier to it was searched for.", "eV": {"r²SCAN+rVV10": 0.48, "HSE06-D3(BJ)": 0.51, "rev-vdW-DF2": 0.37, "RPBE": -0.15, "ωB97M-V": 0.51}, "agreement": "The slab's 4 methods with dispersion agree on the sign, and span 0.14 eV, or 29% of r²SCAN+rVV10's value. RPBE, without dispersion, has the opposite sign to r²SCAN+rVV10.", "zero_point_term_to_add_eV": {"r²SCAN+rVV10": -0.04}}], "rate_constants": {"about": "log₁₀ of rates in s⁻¹ over one saddle at one site, by harmonic transition-state theory. Each takes its method's energies, and r²SCAN+rVV10's quantum vibrations of the atoms that the zero-point terms cover, with those under 50 cm⁻¹ raised to that. The spread is that of the methods with dispersion. It isn't the whole error, since tunnelling, other paths, anharmonic motion and the other atoms' entropy are left out. None is given where a barrier is too low for the theory, or from a molecule that the method binds by under 3kT. They haven't been checked against measurements, and aren't rates of growth or etching.", "tables": [{"of": "From the gas over the saddle. It's for a free site and an ideal gas at 1 Torr, and holds while adsorbed molecules mostly desorb again. None is given where they would mostly fill the site.", "rates": [{"celsius": 700, "log10_per_second": {"r²SCAN+rVV10": -1.9, "HSE06-D3(BJ)": -2.0, "rev-vdW-DF2": -2.2, "RPBE": -3.1, "ωB97M-V": -3.3}, "spread_in_decades": 1.4}, {"celsius": 900, "log10_per_second": {"r²SCAN+rVV10": -0.9, "HSE06-D3(BJ)": -1.0, "rev-vdW-DF2": -1.2, "RPBE": -2.0, "ωB97M-V": -2.1}, "spread_in_decades": 1.2}, {"celsius": 1100, "log10_per_second": {"r²SCAN+rVV10": -0.3, "HSE06-D3(BJ)": -0.4, "rev-vdW-DF2": -0.5, "RPBE": -1.1, "ωB97M-V": -1.3}, "spread_in_decades": 1.0}]}, {"of": "Backwards from the path's end over the saddle. The molecule can desorb instead, so this doesn't rank gases by how readily they react.", "rates": [{"celsius": 700, "log10_per_second": {"r²SCAN+rVV10": 7.2, "HSE06-D3(BJ)": 7.1, "rev-vdW-DF2": 7.4, "RPBE": null, "ωB97M-V": 5.9}, "spread_in_decades": 1.5}, {"celsius": 900, "log10_per_second": {"r²SCAN+rVV10": 8.0, "HSE06-D3(BJ)": 7.9, "rev-vdW-DF2": 8.1, "RPBE": null, "ωB97M-V": 6.9}, "spread_in_decades": 1.2}, {"celsius": 1100, "log10_per_second": {"r²SCAN+rVV10": 8.6, "HSE06-D3(BJ)": 8.5, "rev-vdW-DF2": null, "RPBE": null, "ωB97M-V": 7.6}}]}]}, "states": {"about": "All of these are r²SCAN+rVV10's, unless a key names another method. An atom's number is its place in the cell, and a bonded neighbour is any atom within about 1.3 times the sum of the covalent radii, which at a saddle can be a mere contact. Energies count from the surface before the step, with any arriving gas far away. An imaginary wavenumber is from DFT's curvature along a direction that the optimiser's model gave, so its size is a lower limit. Stiff vibrations are the harmonic ones above 1300 cm⁻¹, of the atoms around the reacting bonds alone. A slab's gap and edges are those of the whole thin slab at its k-points, surface states and underside included, so they aren't the material's own. Those points omit Γ, so they can overstate even the slab's gap, and serve only to compare states. Where a molecule has no bound empty level, its LUMO is a state of its box. The dipole is the whole cell's, and is positive where its positive end is on top.", "in_order": [{"state": "the surface before the step", "is": "a minimum", "lengths_Å": {"Ga2–C114": 1.97}, "bonded_neighbours_Å": {"Ga2": "C114 1.97, N23 1.97, N22 1.98, N6 1.99", "C114": "H119 1.09, H120 1.10, C115 1.53, Ga2 1.97"}, "bader_charges_e": {"Ga2": 1.55, "C114": -0.35}, "gap_eV": {"r²SCAN+rVV10": 2.7, "HSE06-D3(BJ)": 3.53}, "band_edges_from_the_vacuum_eV": {"r²SCAN+rVV10": {"highest_filled": -5.71, "lowest_empty": -3.01}, "HSE06-D3(BJ)": {"highest_filled": -6.15, "lowest_empty": -2.62}}, "dipole_e_Å": 0.29}, {"state": "the arriving gas", "is": "a molecule of H₂", "lengths_Å": {"H121–H122": 0.74}, "stiff_vibrations_per_cm": [4431], "bonded_neighbours_Å": {"H121": "H122 0.74", "H122": "H121 0.74"}, "bader_charges_e": {"H121": 0.0, "H122": 0.0}, "homo_lumo_gap_eV": {"r²SCAN+rVV10": 10.91, "HSE06-D3(BJ)": 11.48}}, {"state": "the adsorbed complex", "is": "a minimum off the path, the lowest that was found with the gas whole, which may lie at another site", "energy_eV": -0.16, "lengths_Å": {"H121–H122": 0.76, "H122–Ga4": 2.39, "H121–Ga4": 2.44}, "bonded_neighbours_Å": {"Ga4": "N8 1.82, N21 1.90, N24 1.90", "H121": "H122 0.76", "H122": "H121 0.76"}, "bader_charges_e": {"Ga4": 1.59, "H121": 0.06, "H122": -0.05, "sum over the atoms from the gas": 0.0}, "gap_eV": {"r²SCAN+rVV10": 2.74, "HSE06-D3(BJ)": 3.57}, "dipole_e_Å": 0.36}, {"state": "the path's start", "is": "a minimum", "energy_eV": -0.04, "lengths_Å": {"H122–C114": 3.29, "H121–H122": 0.76, "Ga2–C114": 1.97, "H121–Ga2": 3.78}}, {"state": "the saddle", "is": "a saddle", "energy_eV": 0.99, "lengths_Å": {"H122–C114": 1.46, "H121–H122": 1.0, "Ga2–C114": 2.16, "H121–Ga2": 2.93}, "angles_deg": {"H121–H122–C114": 158, "Ga2–C114–H122": 71}, "imaginary_wavenumber_per_cm": 928, "bonded_neighbours_Å": {"Ga2": "N22 1.91, N23 1.94, N6 1.95, C114 2.16", "C114": "H120 1.09, H119 1.11, C115 1.53, Ga2 2.16", "H121": "H122 1.00, Ga1 1.74", "H122": "H121 1.00"}, "bader_charges_e": {"Ga2": 1.63, "C114": -0.39, "H121": -0.34, "H122": 0.24}, "gap_eV": {"r²SCAN+rVV10": 2.51, "HSE06-D3(BJ)": 3.35}, "dipole_e_Å": 0.45, "other_bonds_since_the_reactants": "Ga1–H121 formed"}, {"state": "the path's end", "is": "a minimum", "energy_eV": -0.02, "lengths_Å": {"H122–C114": 1.1, "H121–H122": 2.4, "Ga2–C114": 2.7, "H121–Ga2": 3.68}, "bonded_neighbours_Å": {"Ga2": "N22 1.85, N23 1.88, N6 1.91", "C114": "H120 1.09, H119 1.10, H122 1.10, C115 1.52", "H121": "Ga1 1.55", "H122": "C114 1.10"}, "bader_charges_e": {"Ga2": 1.63, "C114": -0.01, "H121": -0.4, "H122": -0.03}, "gap_eV": {"r²SCAN+rVV10": 2.22, "HSE06-D3(BJ)": 3.05}, "dipole_e_Å": 0.42, "other_bonds_since_the_reactants": "Ga1–H121 formed"}, {"state": "the surface after the step", "is": "a minimum", "lengths_Å": {"H121–Ga2": 3.7}, "stiff_vibrations_per_cm": [1948, 3469], "bonded_neighbours_Å": {"Ga2": "N22 1.84, N23 1.87, N6 1.90", "H121": "Ga1 1.55"}, "bader_charges_e": {"Ga2": 1.6, "H121": -0.39}, "gap_eV": {"r²SCAN+rVV10": 2.12, "HSE06-D3(BJ)": 2.95}, "band_edges_from_the_vacuum_eV": {"r²SCAN+rVV10": {"highest_filled": -5.37, "lowest_empty": -3.25}, "HSE06-D3(BJ)": {"highest_filled": -5.81, "lowest_empty": -2.85}}, "dipole_e_Å": 0.18, "other_bonds_since_the_reactants": "Ga1–H121 formed"}, {"state": "the leaving gas", "is": "a molecule of C₂H₆", "lengths_Å": {"H122–C114": 1.09}, "bonded_neighbours_Å": {"C114": "H122 1.09, H119 1.09, H120 1.09, C115 1.52", "H122": "C114 1.09"}, "bader_charges_e": {"C114": 0.06, "H122": -0.02}, "homo_lumo_gap_eV": {"r²SCAN+rVV10": 8.37, "HSE06-D3(BJ)": 8.78}}]}, "structures": {"about": "Positions in Å of the reacting groups and the atoms that hold them, with the vacuum along +z. The slab is periodic in its plane, so two bonded atoms may be printed a cell apart. The minima and saddles are r²SCAN+rVV10's.", "the path's start": "Ga1 1.61 2.70 13.66; Ga2 4.77 2.52 14.06; N6 4.76 4.50 13.85; N22 3.20 1.93 13.01; N23 6.33 1.93 13.00; C114 4.82 2.30 16.02; C115 4.89 0.92 16.66; H116 4.93 0.99 17.75; H117 4.03 0.31 16.39; H118 5.77 0.37 16.32; H119 5.69 2.90 16.33; H120 3.95 2.85 16.39; H121 1.55 1.21 15.55; H122 1.56 1.89 15.87", "the saddle": "Ga1 1.63 2.66 13.87; Ga2 4.70 2.53 13.90; N6 4.76 4.49 13.86; N22 3.18 1.92 12.93; N23 6.32 1.93 13.03; C114 4.56 2.19 16.03; C115 4.30 0.91 16.83; H116 4.91 0.89 17.74; H117 3.25 0.84 17.13; H118 4.53 0.04 16.23; H119 5.65 2.23 15.86; H120 4.35 3.10 16.60; H121 2.22 2.13 15.41; H122 3.21 2.20 15.45", "the path's end": "Ga1 1.56 2.64 14.07; Ga2 4.74 2.59 13.68; N6 4.77 4.49 13.87; N22 3.14 1.93 13.00; N23 6.36 1.92 12.99; C114 4.66 1.89 16.29; C115 3.93 0.77 17.01; H116 4.64 0.12 17.53; H117 3.23 1.17 17.74; H118 3.36 0.16 16.30; H119 5.34 1.44 15.55; H120 5.26 2.52 16.94; H121 1.59 2.01 15.49; H122 3.91 2.54 15.81"}, "run_times": ["relaxations with the learned potential PET-MAD and D3(BJ) (120 atoms): 71 s on 8 vCPUs (AMD EPYC).", "search for the step's paths with the learned potential PET-MAD and D3(BJ), 2 runs (122 atoms): 2,265 to 2,421 s each on 16 vCPUs (AMD EPYC).", "r²SCAN+rVV10 relaxation in our DFT code, with the learned potential PET-MAD choosing the steps, 7 runs (114 to 122 atoms): 59 to 281 s each on 16 vCPUs (AMD EPYC, Intel Xeon).", "r²SCAN+rVV10 single point in our DFT code, with a search for lower electronic states, 10 runs (114 to 122 atoms): 103 to 438 s each on 16 vCPUs (AMD EPYC, Intel Xeon).", "r²SCAN+rVV10 relaxation of a molecule in our DFT code, with the learned potential PET-MAD choosing the steps, 2 runs (2 to 8 atoms): 15 to 21 s each on 8 vCPUs (AMD EPYC).", "r²SCAN+rVV10 single point of a molecule in our DFT code, with a search for lower electronic states, 2 runs (2 to 8 atoms): 18 to 70 s each on 8 vCPUs (AMD EPYC, Intel Xeon).", "r²SCAN+rVV10 search for saddles and their ends in our DFT code, with the learned potential PET-MAD choosing the steps (122 atoms): 1,125 s on 16 vCPUs (AMD EPYC).", "search for the lowest product with the learned potential PET-MAD and D3(BJ), 2 runs (122 atoms): 135 to 208 s each on 16 vCPUs (AMD EPYC, Intel Xeon).", "rev-vdW-DF2 single point in our DFT code, with a search for lower electronic states, 2 runs (114 to 120 atoms): 103 to 176 s each on 16 vCPUs (AMD EPYC, Intel Xeon).", "RPBE single point in our DFT code, with a search for lower electronic states, 2 runs (114 to 120 atoms): 56 to 238 s each on 16 vCPUs (AMD EPYC, Intel Xeon).", "HSE06-D3(BJ) single point in our DFT code, with a search for lower electronic states (114 atoms): 26 s on one H100.", "ωB97M-V single point in our DFT code, with a search for lower electronic states (114 atoms): 71 s on one H100.", "rev-vdW-DF2 single point of a molecule in our DFT code, with a search for lower electronic states, 2 runs (2 to 8 atoms): 9 to 49 s each on 8 vCPUs (AMD EPYC, Intel Xeon).", "RPBE single point of a molecule in our DFT code, with a search for lower electronic states, 2 runs (2 to 8 atoms): 6 to 13 s each on 8 vCPUs (AMD EPYC, Intel Xeon).", "HSE06-D3(BJ) single point of a molecule in our DFT code, with a search for lower electronic states, 2 runs (2 to 8 atoms): 9 to 54 s each on 8 vCPUs (AMD EPYC, Intel Xeon).", "ωB97M-V single point of a molecule in our DFT code, with a search for lower electronic states, 2 runs (2 to 8 atoms): 22 to 123 s each on 8 vCPUs (AMD EPYC, Intel Xeon).", "HSE06-D3(BJ) single point in our DFT code, with a search for lower electronic states (120 atoms): 1,010 s on 16 vCPUs (Intel Xeon).", "ωB97M-V single point in our DFT code, with a search for lower electronic states (120 atoms): 4,113 s on 16 vCPUs (Intel Xeon).", "rev-vdW-DF2 single points on 4 structures in our DFT code, with a search for lower electronic states (122 atoms): 374 s on 16 vCPUs (AMD EPYC).", "RPBE single points on 4 structures in our DFT code, with a search for lower electronic states (122 atoms): 394 s on 16 vCPUs (Intel Xeon 6975P-C).", "HSE06-D3(BJ) single points on 4 structures in our DFT code, with a search for lower electronic states (122 atoms): 2,853 s on 16 vCPUs (AMD EPYC).", "ωB97M-V single points on 4 structures in our DFT code, with a search for lower electronic states (122 atoms): 14,263 s on 16 vCPUs (AMD EPYC).", "r²SCAN+rVV10 force constants by finite differences in our DFT code, 5 runs (114 to 122 atoms): 480 to 3,842 s each on 16 vCPUs (AMD EPYC, Intel Xeon).", "r²SCAN+rVV10 force constants by finite differences in our DFT code, 2 runs (2 to 8 atoms): 22 to 118 s each on 8 vCPUs (AMD EPYC)."]}